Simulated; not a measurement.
{"formula": "CeGdO2I2", "space_group": "P4mm", "property": "magnetic ground state among collinear orders", "method": {"name": "r²SCAN+rVV10", "program": "dft", "known_error": "On compounds of Ce, Yb and the actinides in our tests, it told rightly whether a magnet has a net moment or is an antiferromagnet in 29 of 41, and gave moments to 30 of 43 that have no magnetic order. Its competing phases and elements may have used any of our builds. Put on one zero, their energies agreed within 0.13 meV per atom in nine of ten, but about one magnetic run in fifty ended in another state."}, "notes": ["The moments are spins alone, and a site's is that within a sphere whose radius is about 0.4 of its atom's shortest bond.", "The values with spin–orbit coupling rest on a further run, with no atom moved and the spins started along c. All the others leave it out. A small change in Ce's spin doesn't show that the coupling matters little.", "r²SCAN leaves the 4f electron of trivalent Ce at the Fermi level, which can make an insulator a metal. A partly filled 4f shell has several states in r²SCAN, and a calculation can end in one that is up to 0.1 eV per atom above the lowest.", "Beside the open 4f shell of trivalent Ce, Eu or Yb, the gap in r²SCAN+rVV10 usually opens at the 4f levels, and was 4 to 8 times too narrow in our tests on five oxides.", "The moment on Ce is the spin alone, without the orbital moment, which opposes the spin and is usually larger."], "caution": "Some of these results are doubtful; see the notes after them.", "structure": {"cell": {"a": 4.034, "c": 9.175}, "sites": [["Ce", "1a", 0, 0, 0], ["Gd", "1b", 0.5, 0.5, 0.25], ["O", "2c", 0.5, 0, 0.1309], ["I", "1a", 0, 0, 0.4524], ["I", "1b", 0.5, 0.5, 0.7948]], "relaxed_in": "r²SCAN+rVV10", "starting_structure": "a calculated one from the Open Quantum Materials Database"}, "values": {"magnetic_order": "antiferromagnetic", "net_moment_μB_per_formula_unit": 0.0, "site_moments_μB": {"Ce": [0.93, -0.93], "Gd": [6.86, -6.86]}, "with_spin_orbit": {"sizes_of_spin_moments_μB": {"Ce": 0.92, "Gd": 6.83}}, "without_it_on_the_same_k_points": {"sizes_of_spin_moments_μB": {"Ce": 0.93, "Gd": 6.86}}}, "ground_state": {"method": "r²SCAN+rVV10", "program": "dft", "energy_above_hull_meV_per_atom": 8}, "notes_on_the_results": {"notes": ["By their coarse meshes of k-points, the list's energies can be several meV off.", "Spins are opposed in half of the Ce–Gd pairs at 3.66 Å and in half of the Ce–Ce pairs at 4.03 Å. The spins form alternating (102) layers, 3.0 Å apart.", "This is the lowest state found from seven collinear starts. The list's distances and energies, per Ce or Gd atom, are from rougher runs with fewer k-points, on the structure relaxed from parallel spins. With the two compared states relaxed and with the full k-points, this state lies 58 meV per Ce or Gd atom below parallel spins. The list leaves out further states, from −10.0 up."]}}